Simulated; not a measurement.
{"series": "Core levels after a step on bare Ru(0001): Ti(NMe₂)₄ loses one NMe₂ after another, the first as it arrives from the gas", "what_changes": "the number of ligands already lost", "about": "These values are gathered from the members' own records, and the series may have further members that aren't given here. A pair of members is compared in the methods that have both. The methods disagree on it if two put it in opposite orders, each by more than any stated margin, and it's otherwise too close to tell if one is within that margin. Signs are counted likewise. A percentage is null where the mean size is within the margin. Agreement between methods doesn't show that they're right.", "quantities": [{"quantity": "Ti 2p3/2 binding energy from the Fermi level, in eV", "methods_and_checks": ["Plane-wave PAW DFT in VASP 6.6.1, as the difference of total energies with and without a core hole, corrected on a surface for the hole's periodic images. Each functional takes the same structure, which r²SCAN+rVV10 in our DFT code relaxed, mostly from a learned potential's proposal. Each element's binding energies are tied to one measured line, so the functionals' agreement on their size shows little, and it's their changes between members that test them. The runs have a frozen core, and on our test molecules r²SCAN's 2p shifts of Al, Si, P and S were on average 6 to 7% larger than all-electron PySCF's, by up to 0.6 eV, and some metals' were off by as large a share or more. A small shift whose initial- and final-state parts nearly cancel can be off by a larger one. A member with unlike atoms of an element gives the sort that its note names. Unless the quantity names an element, that atom can be of another element from one member to the next, as the one that binds comes first. Outside metals each face has its own zero, its vacuum level, so a change of binding energy between faces includes that of their potentials, and spectra wouldn't show it as it stands. Members can differ in their site and coverage, and their own records have the known errors."], "members": [{"member": "0", "note": "2p3/2 of Ti in C6H18N3Ti, bonded to 3 N, and to 3 Ru of the surface; its own record has a doubt; its sort is unchecked against measurements. The runs have no spin, and for such a Ti cases with and without spin compare poorly.", "RPBE": 454.54, "PBEsol": 454.49}, {"member": "1", "note": "2p3/2 of Ti in C4H12N2Ti, bonded to 2 N, and to 4 Ru of the surface; its own record has a doubt; its sort is unchecked against measurements. The runs have no spin, and for such a Ti cases with and without spin compare poorly.", "RPBE": 454.22, "PBEsol": 454.2}]}, {"quantity": "N 1s binding energy from the Fermi level, in eV", "methods_and_checks": ["Plane-wave PAW DFT in VASP 6.6.1, as the difference of total energies with and without a core hole, corrected on a surface for the hole's periodic images. Each functional takes the same structure, which r²SCAN+rVV10 in our DFT code relaxed, mostly from a learned potential's proposal. Each element's binding energies are tied to one measured line, so the functionals' agreement on their size shows little, and it's their changes between members that test them. The runs have a frozen core, and on our test molecules r²SCAN's 2p shifts of Al, Si, P and S were on average 6 to 7% larger than all-electron PySCF's, by up to 0.6 eV, and some metals' were off by as large a share or more. A small shift whose initial- and final-state parts nearly cancel can be off by a larger one. A member with unlike atoms of an element gives the sort that its note names. Unless the quantity names an element, that atom can be of another element from one member to the next, as the one that binds comes first. Outside metals each face has its own zero, its vacuum level, so a change of binding energy between faces includes that of their potentials, and spectra wouldn't show it as it stands. Members can differ in their site and coverage, and their own records have the known errors."], "members": [{"member": "0", "note": "1s of N in C2H6N, bonded to 2 C, and to 2 Ru of the surface; its sort is unchecked against measurements", "r²SCAN": 398.42, "RPBE": 398.48, "PBEsol": 398.66}, {"member": "1", "note": "1s of N in C2H6N, bonded to 2 C, and to 2 Ru of the surface; its sort is unchecked against measurements", "r²SCAN": 398.49, "RPBE": 398.55, "PBEsol": 398.72}], "agreement": {"margin": 0.1, "all methods": {"on_each_member's_sign": {"agree": 2, "disagree": 0}, "on_each_pair's_order": {"agree": 0, "disagree": 0, "too_close_to_tell": 1}}, "RPBE against r²SCAN": {"on_each_member's_sign": {"agree": 2, "disagree": 0}, "on_each_pair's_order": {"agree": 0, "disagree": 0, "too_close_to_tell": 1}, "mean_difference": 0.06, "mean_absolute_difference_as_percent_of_the_mean_size": 0.0, "mean_absolute_difference_in_changes_between_members_as_percent_of_their_mean_size": null}, "PBEsol against r²SCAN": {"on_each_member's_sign": {"agree": 2, "disagree": 0}, "on_each_pair's_order": {"agree": 0, "disagree": 0, "too_close_to_tell": 1}, "mean_difference": 0.235, "mean_absolute_difference_as_percent_of_the_mean_size": 0.1, "mean_absolute_difference_in_changes_between_members_as_percent_of_their_mean_size": null}}}, {"quantity": "C 1s binding energy from the Fermi level, in eV", "methods_and_checks": ["Plane-wave PAW DFT in VASP 6.6.1, as the difference of total energies with and without a core hole, corrected on a surface for the hole's periodic images. Each functional takes the same structure, which r²SCAN+rVV10 in our DFT code relaxed, mostly from a learned potential's proposal. Each element's binding energies are tied to one measured line, so the functionals' agreement on their size shows little, and it's their changes between members that test them. The runs have a frozen core, and on our test molecules r²SCAN's 2p shifts of Al, Si, P and S were on average 6 to 7% larger than all-electron PySCF's, by up to 0.6 eV, and some metals' were off by as large a share or more. A small shift whose initial- and final-state parts nearly cancel can be off by a larger one. A member with unlike atoms of an element gives the sort that its note names. Unless the quantity names an element, that atom can be of another element from one member to the next, as the one that binds comes first. Outside metals each face has its own zero, its vacuum level, so a change of binding energy between faces includes that of their potentials, and spectra wouldn't show it as it stands. Members can differ in their site and coverage, and their own records have the known errors."], "members": [{"member": "0", "note": "1s of C in C2H6N, bonded to 3 H and N; its sort is unchecked against measurements", "r²SCAN": 285.25, "RPBE": 285.21, "PBEsol": 285.17}, {"member": "1", "note": "1s of C in C2H6N, bonded to 3 H and N; its sort is unchecked against measurements", "r²SCAN": 285.37, "RPBE": 285.34, "PBEsol": 285.3}], "agreement": {"margin": 0.1, "all methods": {"on_each_member's_sign": {"agree": 2, "disagree": 0}, "on_each_pair's_order": {"agree": 1, "disagree": 0}}, "RPBE against r²SCAN": {"on_each_member's_sign": {"agree": 2, "disagree": 0}, "on_each_pair's_order": {"agree": 1, "disagree": 0}, "mean_difference": -0.035, "mean_absolute_difference_as_percent_of_the_mean_size": 0.0, "mean_absolute_difference_in_changes_between_members_as_percent_of_their_mean_size": 8.3}, "PBEsol against r²SCAN": {"on_each_member's_sign": {"agree": 2, "disagree": 0}, "on_each_pair's_order": {"agree": 1, "disagree": 0}, "mean_difference": -0.075, "mean_absolute_difference_as_percent_of_the_mean_size": 0.0, "mean_absolute_difference_in_changes_between_members_as_percent_of_their_mean_size": 8.3}}}, {"quantity": "shift from the substrate's own line, of a surface atom that the species has changed, in eV", "methods_and_checks": ["Plane-wave PAW DFT in VASP 6.6.1, as the difference of total energies with and without a core hole, corrected on a surface for the hole's periodic images. Each functional takes the same structure, which r²SCAN+rVV10 in our DFT code relaxed, mostly from a learned potential's proposal. Each element's binding energies are tied to one measured line, so the functionals' agreement on their size shows little, and it's their changes between members that test them. The runs have a frozen core, and on our test molecules r²SCAN's 2p shifts of Al, Si, P and S were on average 6 to 7% larger than all-electron PySCF's, by up to 0.6 eV, and some metals' were off by as large a share or more. A small shift whose initial- and final-state parts nearly cancel can be off by a larger one. A member with unlike atoms of an element gives the sort that its note names. Unless the quantity names an element, that atom can be of another element from one member to the next, as the one that binds comes first. Outside metals each face has its own zero, its vacuum level, so a change of binding energy between faces includes that of their potentials, and spectra wouldn't show it as it stands. Members can differ in their site and coverage, and their own records have the known errors."], "members": [{"member": "0", "note": "3d5/2 of surface Ru bonded to 9 Ru, and to N of the species; its sort is unchecked against measurements", "r²SCAN": -0.24, "RPBE": -0.23, "PBEsol": -0.2}, {"member": "1", "note": "3d5/2 of surface Ru bonded to 9 Ru, and to N of the species; its sort is unchecked against measurements", "r²SCAN": -0.16, "RPBE": -0.16, "PBEsol": -0.14}], "agreement": {"margin": 0.1, "all methods": {"on_each_member's_sign": {"agree": 2, "disagree": 0}, "on_each_pair's_order": {"agree": 0, "disagree": 0, "too_close_to_tell": 1}}, "RPBE against r²SCAN": {"on_each_member's_sign": {"agree": 2, "disagree": 0}, "on_each_pair's_order": {"agree": 0, "disagree": 0, "too_close_to_tell": 1}, "mean_difference": 0.005, "mean_absolute_difference_as_percent_of_the_mean_size": 2.5, "mean_absolute_difference_in_changes_between_members_as_percent_of_their_mean_size": null}, "PBEsol against r²SCAN": {"on_each_member's_sign": {"agree": 2, "disagree": 0}, "on_each_pair's_order": {"agree": 0, "disagree": 0, "too_close_to_tell": 1}, "mean_difference": 0.03, "mean_absolute_difference_as_percent_of_the_mean_size": 15.0, "mean_absolute_difference_in_changes_between_members_as_percent_of_their_mean_size": null}}}]}